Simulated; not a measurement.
{"formula": "CdGeP2", "space_group": "I-42d", "property": "a U for most anions' p and metals' d shells, and the gap", "method": {"name": "ACBN0, starting from the crystal as relaxed in r²SCAN", "program": "Octopus 16.4; Quantum ESPRESSO 7.5", "run_in": "PBEsol+U by ACBN0", "as_run": ["Octopus calculated a U, less its J, for each shell below, from its own orbitals and occupations by ACBN0, self-consistently in PBEsol, without spin or spin–orbit coupling and with no atom moved."], "by_quantity": ["band gap: PBEsol with ACBN0's U's"], "in_general": "ACBN0 gives most anions' p shells and most metals' filled or filling d shells a U, from their Hartree–Fock energy, self-consistently in PBEsol without spin–orbit coupling. Its orbitals aren't orthogonalised, which can change gaps by 1 eV. A magnet starts from its ground state's order, and its orbitals' states aren't searched. On 67 crystals, four magnetic, our tests missed measured gaps by 0.5 eV on average, and by up to 2.4. Octopus calculates the U's and the bands, and Quantum ESPRESSO checks the gap with the same U's. Our own scripts read the gaps from them."}, "notes": ["Octopus calculated a U, less its J, for each shell below, from its own orbitals and occupations by ACBN0, self-consistently in PBEsol, without spin or spin–orbit coupling and with no atom moved.", "Hubbard U: Cd 4d 14.34, Ge 3d 20.75 and P 3p 3.11 eV. No other shell gets one. A state counts towards a U by its share on that shell, so the U is smaller, often by half, where the shell's band mixes with another.", "The band edges were sought on the k-mesh, and at the ground state's own edges and nearest valleys."], "structure": {"cell": {"a": 5.76, "c": 10.828}, "sites": [["Cd", "4a", 0, 0, 0], ["Ge", "4b", 0, 0, 0.5], ["P", "8d", 0.2834, 0.25, 0.125]], "relaxed_in": "r²SCAN", "starting_structure": "a measured one from the Crystallography Open Database"}, "values": {"band_gap_by_ACBN0_in_eV": 1.39, "mean_U_of_the_most_electronegative_anion's_p_shell_by_ACBN0_in_eV": 3.1}, "notes_on_the_results": {"notes": ["Band gap: those U's give 1.39 eV (Quantum ESPRESSO, which checks it, gives 1.41 eV). It is direct. In plain PBEsol, on the same structure, the gap is 0.74 eV."]}, "run_times": {"this_calculation": ["Octopus, PBEsol ACBN0 self-consistent DFT+U ground state with a second run without U (8 atoms, 32 k-points, 40×34×40 real-space grid): 13 min on 16 vCPUs (Intel Xeon)."]}}